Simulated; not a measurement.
{"formula": "MnSb3(PO4)6", "space_group": "P1", "property": "orbital make-up of the electronic states", "method": {"name": "r²SCAN+U (U = 1.7 eV on Mn), with Löwdin's projections of the states", "program": "our DFT code", "known_error": "In our tests on eleven compounds of Cr to Ni, VASP's U, which acts on other orbitals than our DFT code's, gave the d states 1 to 9 points more of the valence edge, in one made the lowest empty state another band's, and moved the d states' centre up by up to 0.4 eV and the anion's p down by up to 0.6 in the five where those were compared, while another choice of orbitals often changes a share by 10 to 60% of itself."}, "notes": ["Our DFT code projects the states on free atoms' orbitals, made orthogonal by Löwdin's method, and our own script averages over energy, so counts and shares are approximate.", "A shell's centre is the mean energy of the middle 80% of its filled states, over all its element's atoms, and its marks are the means around their 10% and 90% points. Its count includes its share of the bonds, so a formally empty shell has one too.", "Energies are from the valence-band top, and states are counted down to −12 eV, or −17 for Sb 5s. A shell may have gaps between its marks, so its centre is a mean and needn't be a level. Weight in a distant band can pull a mark far out, and the centre too.", "The U lowers the filled states of the shell that it acts on and raises the empty ones, so these figures depend on its size.", "The shares of the highest filled and the lowest empty state are means over any states that are degenerate with them. Those within 0.3 eV can differ, since a flatter band nearby can outweigh that state.", "The rest of the states lies in shells that aren't named, such as most elements' outer s, or in no orbital, as between the atoms. Most metals' empty p shells aren't projected on, so their neighbours' counts and shares take in part of that weight.", "These states are calculated without spin–orbit coupling, which would split Sb 5p.", "The remaining notes are on the crystal's structure and ground state.", "In our tests on oxides, the gap in r²SCAN with a U missed measured ones by 0.5 eV on average, and was about as often too wide as too narrow.", "r²SCAN+U can choose the wrong magnetic order, or give one to a crystal that really has none.", "With a U, an order of the d orbitals can distort a crystal far more than it really does."], "caution": "Some of these results are doubtful; see the notes after them.", "values": {"filled_shells": {"Mn 3d": {"electrons_per_atom": 4.8, "centre_eV": -3.66, "lower_mark_eV": -6.5, "upper_mark_eV": -0.8}, "Sb 5s": {"electrons_per_atom": 0.6, "centre_eV": -11.56, "lower_mark_eV": -12.7, "upper_mark_eV": -6.4}, "Sb 5p": {"electrons_per_atom": 1.1, "centre_eV": -8.14, "lower_mark_eV": -10.3, "upper_mark_eV": -4.2}, "P 3p": {"electrons_per_atom": 1.0, "centre_eV": -6.45, "lower_mark_eV": -9.0, "upper_mark_eV": -3.4}, "O 2p": {"electrons_per_atom": 5.0, "centre_eV": -4.09, "lower_mark_eV": -8.3, "upper_mark_eV": -1.7}}, "shares_within_0.3_eV_of_the_valence_band_top_percent": {"O 2p": 47, "Mn 3d": 44, "P 3p": 2, "the rest": 7}, "shares_within_0.3_eV_of_the_conduction_band_bottom_percent": {"Mn 3d": 60, "O 2p": 28, "P 3p": 2, "the rest": 10}, "shares_of_the_highest_filled_state_percent": {"O 2p": 48, "Mn 3d": 44, "P 3p": 2, "the rest": 7}, "shares_of_the_lowest_empty_state_percent": {"Mn 3d": 59, "O 2p": 28, "P 3p": 2, "Sb 5s": 1, "the rest": 11}, "other_spins_edge_below_the_valence_band_top_eV": 1.21, "other_spins_edge_above_the_conduction_band_bottom_eV": 1.01, "top_and_bottom_have_opposite_spins": false}, "structure": {"cell": {"a": 8.253, "b": 8.299, "c": 8.8, "alpha": 62.09, "beta": 89.97, "gamma": 60.62}, "sites": [["Mn", "1a", 0, 0, 0], ["Sb", "1a", 0.2098, 0.5802, 0.6294], ["Sb", "1a", 0.4932, 0.0098, 0.4859], ["Sb", "1a", 0.7017, 0.5938, 0.1119], ["P", "1a", 0.0991, 0.0843, 0.2974], ["P", "1a", 0.3153, 0.0802, 0.8133], ["P", "1a", 0.386, 0.5055, 0.3069], ["P", "1a", 0.5989, 0.514, 0.8068], ["P", "1a", 0.8166, 0.8005, 0.3028], ["P", "1a", 0.8922, 0.7933, 0.813], ["O", "1a", 0.0935, 0.672, 0.7904], ["O", "1a", 0.1304, 0.0386, 0.1496], ["O", "1a", 0.1377, 0.885, 0.4779], ["O", "1a", 0.1758, 0.0106, 0.8551], ["O", "1a", 0.195, 0.6576, 0.1671], ["O", "1a", 0.2357, 0.3023, 0.7931], ["O", "1a", 0.2398, 0.147, 0.3253], ["O", "1a", 0.3453, 0.111, 0.6306], ["O", "1a", 0.3734, 0.479, 0.4925], ["O", "1a", 0.4565, 0.448, 0.7944], ["O", "1a", 0.4884, 0.2739, 0.3373], ["O", "1a", 0.5164, 0.917, 0.9602], ["O", "1a", 0.5233, 0.7293, 0.6225], ["O", "1a", 0.5355, 0.5711, 0.2669], ["O", "1a", 0.559, 0.5715, 0.954], ["O", "1a", 0.6146, 0.9125, 0.329], ["O", "1a", 0.7393, 0.904, 0.637], ["O", "1a", 0.8039, 0.3441, 0.8451], ["O", "1a", 0.835, 0.6287, 0.2656], ["O", "1a", 0.836, 0.9745, 0.1563], ["O", "1a", 0.8671, 0.9613, 0.8509], ["O", "1a", 0.8787, 0.6087, 0.9656], ["O", "1a", 0.8901, 0.2734, 0.2588], ["O", "1a", 0.9721, 0.6595, 0.4864]], "relaxed_in": "r²SCAN+U (U = 1.7 eV on Mn)", "starting_structure": "a calculated one from the Alexandria database"}, "ground_state": {"method": "r²SCAN+U", "program": "our DFT code", "energy_above_hull_meV_per_atom": 0, "magnetic_order": "ferromagnetic", "kind_of_order_is_decided_in_this_method": false}, "notes_on_the_results": {"notes": ["What a shell has below the lowest energy that is counted, as in the 2s bands of N, O and F, is left out, so its count can be short. That limit may run through a band here, so the marks and centres of Sb 5p may depend on it.", "The remaining notes are on the crystal's structure and ground state.", "The crystal's relaxation began in space group R3 with 34 atoms in the primitive cell, and didn't keep that symmetry.", "The magnetic order is undecided, since the lowest states are too close to rank with confidence. The spins lie 8.3 Å or more apart and hardly couple, so they would be paramagnetic at all but the lowest temperatures.", "The electrons with a U may settle in several states, and this is the lowest that a search found in this cell."]}, "run_times": {"this_property": ["Our DFT code, r²SCAN+U single point with density of states (34 atoms, 4×4×4 k-mesh, 576-point k-mesh for the density of states, spin-polarised): 11 min on 16 vCPUs (AMD EPYC)."]}}